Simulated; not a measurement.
{"formula": "NaInGe2O6", "space_group": "C2/c", "property": "surface energy and band edges", "of": {"face": "(1 1 0)", "termination": "O, with InO at 0.46 Å beneath it as cut"}, "method": {"name": "r²SCAN on a slab, with HSE06 for the band edges that are marked so", "program": "dft", "known_error": "In our tests on ten faces, ionisation energies were on average 0.4 eV off in HSE06 and 0.8 in r²SCAN, and up to 1.1 and 1.7 too low (MgO), and seven faces' affinities 0.3 and 0.4 eV off on average, and up to 0.9 and 1.2; the surface energy is untested."}, "notes": ["The band edges are the crystal's own, and leave out the face's states in the gap.", "The cut breaks 10.6 In–O (2.17 to 2.22 Å) and 5.3 Na–O (2.49 Å) bonds per nm², for the two new faces together.", "The slab is bare and stoichiometric. A learned potential (PET-OMat) chose its cut and starting positions, from which r²SCAN relaxed it, with its middle held. A reconstruction may have been missed.", "The remaining notes are on the crystal's structure and ground state.", "The gap in r²SCAN is typically 20 to 30% too narrow, by our tests."], "values": {"surface_energy_J_per_m2": 0.9, "ionisation_energy_eV": 7.67, "electron_affinity_eV": 4.39, "ionisation_energy_hse06_eV": 8.46, "electron_affinity_hse06_eV": 4.09, "gap_at_face_eV": 3.15, "filled_surface_states_above_valence_top_eV": 0.12, "tensile_surface_stress_averaged_over_directions_N_per_m": 1.5, "outer_atoms_move_out_from_slab_middle_A": {"O": 0.13}}, "structure": {"cell": {"a": 10.258, "b": 9.156, "c": 5.605, "beta": 107.2}, "sites": [["Na", "4e", 0, 0.1956, 0.25], ["In", "4e", 0, 0.6006, 0.25], ["Ge", "8f", 0.2089, 0.091, 0.7539], ["O", "8f", 0.1124, 0.4169, 0.1435], ["O", "8f", 0.1403, 0.0206, 0.9856], ["O", "8f", 0.1426, 0.2613, 0.6645]], "relaxed_in": "r²SCAN", "starting_structure": "a measured one from the Crystallography Open Database", "slab": {"atoms": 60, "thickness_A": 20.1, "surface_cell": {"a": 5.61, "b": 6.88, "gamma": 77.3}}}, "ground_state": {"method": "r²SCAN", "program": "dft", "energy_above_hull_meV_per_atom": 0, "magnetic_order": "none"}, "run_times": {"this_property": ["The learned potential PET-OMat, first guess at the structure, which DFT may not use (20 atoms): 17 s on 4 vCPUs (AMD EPYC).", "The learned potential PET-OMat, screening and relaxations of candidate slabs, 4 runs: from 3.2 min (at most 128 atoms, 1 face) to 9.8 min (at most 128 atoms, 14 faces) on 16 vCPUs, summing to 20 min.", "r²SCAN relaxation in a fixed cell, 5 runs (cell with vacuum): from 20 s (40 atoms, 9 k-points, 5 steps) to 61 s (100 atoms, 9 k-points, 6 steps) on 16 vCPUs (AMD EPYC), summing to 3.2 min.", "r²SCAN single point, 9 runs: from 16 s (60 atoms, 4 k-points, cell with vacuum) to 4.3 min (100 atoms, 60 k-points, cell with vacuum) on 16 vCPUs (AMD EPYC), summing to 8.5 min.", "r²SCAN single point, 4 runs: from 17 s (20 atoms, 48 k-points) to 29 s (40 atoms, 6 k-points, cell with vacuum) on 4 vCPUs (AMD EPYC), summing to 83 s.", "r²SCAN single point with band energies, 2 runs (cell with vacuum): 39 s (60 atoms, 12 k-points, bands at 29 k-points) and 92 s (100 atoms, 9 k-points, bands at 20 k-points) on 16 vCPUs (AMD EPYC).", "r²SCAN single point with band energies, 2 runs (20 atoms, bands at 1 k-point): 11 s (24 k-points) and 11 s (36 k-points) on 4 vCPUs (AMD EPYC).", "HSE06 single point, 3 runs: from 14 s (20 atoms, 24 k-points) to 73 s (60 atoms, 4 k-points, cell with vacuum) on 16 vCPUs (AMD EPYC), summing to 2.3 min.", "Together these used 9.8 vCPU-hours.", "These runs were for 4 cuts of its faces together."]}}